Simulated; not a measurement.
{"formula": "Cu2ZnGeS4", "space_group": "Pmn2_1", "property": "point defect", "of": {"defect": "Li on Zn's site"}, "method": {"name": "r²SCAN supercell at one k-point, searched from several starting structures in PBEsol, corrected for its size, and set against HSE06's band edges", "program": "VASP 6.6.1, with our DFT code for the band edges and the permittivity, and pydefect 0.10.1 for the correction", "known_error": "Twenty-four acceptors' levels were 0.26 eV from measured ones on average, and mostly too deep; formation energies were 0.5 eV off for Schottky and Frenkel pairs, nearly all in halides, and a like calculation of neutral oxygen vacancies was 0.8 eV off."}, "notes": ["Charges from +1 to −1 were calculated, in a supercell of 64 atoms whose images lie 11.6 Å apart. There, at one mean-value k-point, away from Γ, VASP relaxed six defect structures with PBEsol, and then, with r²SCAN, the best at each charge that the defect held. A relaxation stops, often at its first step in the second functional, once it is predicted to gain under 4 meV more in the first or 8 meV in the second, and that gain is counted. One that runs out of steps may have up to 50 meV left. The size correction (after Kumagai and Oba) uses a static permittivity of 9.3 to 10.2 by axis.", "Only the nearest neighbours are listed, so longer bonds may be left out.", "The remaining notes are on the crystal's structure and ground state.", "A real form can lie above another if it is made at high pressure or temperature. DFT can also misrank two forms, as r²SCAN puts rutile above anatase, and hcp Co above bcc.", "r²SCAN puts Cu's and Ag's filled d levels too high, so such a compound's gap is typically 0.6 to 1.1 eV too narrow, and can close."], "caution": "The crystal's structure or ground state is in some doubt; see the notes after the results.", "structure": {"cell": {"a": 7.414, "b": 6.482, "c": 6.17}, "sites": [["Cu", "4b", 0.2492, 0.17, 0], ["Zn", "2a", 0, 0.3437, 0.4924], ["Ge", "2a", 0, 0.6672, 0.9924], ["S", "2a", 0, 0.341, 0.8723], ["S", "2a", 0, 0.678, 0.3571], ["S", "4b", 0.2441, 0.8379, 0.8686]], "relaxed_in": "r²SCAN", "starting_structure": "a calculated one from the Materials Project"}, "values": {"host_band_gap_eV": 1.77, "stable_charges": [0, -1], "transition_levels": [{"charges": "0/-1", "above_valence_band_eV": 0.09, "below_conduction_band_eV": 1.68, "kind": "shallow acceptor"}], "formation_energy_with_fermi_level_at_valence_band_top_eV": {"0": 0.8, "-1": 0.89}, "formation_energy_with_fermi_level_in_mid_gap_eV": 0.01, "growth_for_these_energies": {"favours_the_defect": "most", "chemical_potentials_from_elements_at_0_K_eV": {"Li": -2.26, "Zn": -1.35}, "in_equilibrium_with": ["solid ZnS from the Materials Project", "solid Cu₅Ge₂S₇ (structure by analogy)", "solid Li₂ZnGeS₄"]}}, "ground_state": {"method": "r²SCAN", "program": "our DFT code", "energy_above_hull_meV_per_atom": 6, "magnetic_order": "none"}, "notes_on_the_results": {"notes": ["Aligned by the mean electrostatic potential, HSE06's valence-band top lies 0.67 eV below r²SCAN's, and its conduction-band bottom 0.17 eV above r²SCAN's, whose gap is 0.93 eV with the supercell's settings. Unless it is said below, a deep level stays put while those edges move, so its depth changes by that edge's shift.", "The level (0/−1) is shallow: no deeper state of its hole was found by a search that began in PBEsol, and a hydrogen-like model with a calculated band mass of 0.64 free-electron masses binds it by roughly 0.091 eV.", "At a charge of −1, it has 4 S at 2.37 to 2.41 Å, where Zn had 4 S at 2.32 to 2.36 Å.", "With the Fermi level less than 0.88 eV below the conduction-band bottom its energy is below zero, so it would form until it had pushed the Fermi level back.", "The remaining notes are on the crystal's structure and ground state.", "The crystal lies 6 meV per atom above another structure of this formula, one from our own calculations in space group I-4."]}, "run_times": {"this_property": ["Our DFT code, r²SCAN single point (16 atoms, 36 k-points): 16 s on 4 vCPUs (AMD EPYC).", "Our DFT code, HSE06 single point with band energies (16 atoms, 54 k-points, bands at 1 k-point): 2.0 min on 16 vCPUs (AMD EPYC).", "Our DFT code, r²SCAN single point with band energies (16 atoms, 64 k-points, bands at 4 k-points): 22 s on 4 vCPUs (AMD EPYC).", "Our DFT code, r²SCAN DFPT Γ-point phonons, permittivity and Born charges with their ground state (16 atoms, 96 k-points, 294-point k-mesh for the density and further k-points of its own for the field's response): 3.4 min on 16 vCPUs (AMD EPYC).", "pydefect, finite-size charge corrections, 5 runs: 2 to 3 s each on 4 vCPUs, summing to 11 s.", "Its runs, timed or not, include those on the perfect crystal, and any on an element, but not those behind its hull of competing phases."]}}